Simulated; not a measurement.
{"formula": "Tl3YI6", "space_group": "C2", "property": "Bader charges", "method": {"name": "r²SCAN+rVV10, with Bader's analysis of the density", "program": "our DFT code", "known_error": "In our tests on over 100 crystals, our DFT code's and VASP's mean charges of an element differed by 0.01 e in the median, and by about 0.3 e at most, in perchlorates, where our DFT code's match a calculation with all the electrons."}, "notes": ["A Bader charge is not an oxidation state: in a salt it's usually smaller, and in an alloy it also counts how the atoms share the space.", "Our own script averages the atoms' charges, and gives any maximum of the density on a bond between two like atoms of a non-metal or metalloid to those atoms.", "The values leave out spin–orbit coupling.", "The remaining notes are on the crystal's structure and ground state.", "The gap of a halide in r²SCAN+rVV10 is typically 25 to 35% too narrow, by our tests.", "With spin–orbit coupling a gap in r²SCAN+rVV10 is usually too narrow, so it needn't be nearer the real one than the gap without."], "values": {"mean_charges_e": {"Tl": 0.59, "Y": 1.97, "I": -0.63}, "mean_basin_volumes_Å3": {"Tl": 33.3, "Y": 16.1, "I": 52.0}}, "structure": {"cell": {"a": 8.304, "b": 14.623, "c": 7.904, "beta": 112.82}, "sites": [["Tl", "2a", 0, 0, 0], ["Tl", "2a", 0, 0.3413, 0], ["Tl", "2b", 0, 0.8461, 0.5], ["Y", "2a", 0, 0.6691, 0], ["I", "4c", 0.2145, 0.6677, 0.763], ["I", "4c", 0.2436, 0.8137, 0.2461], ["I", "4c", 0.2358, 0.5255, 0.2515]], "relaxed_in": "r²SCAN+rVV10", "starting_structure": "a calculated one, made by putting other elements into a structure from the Materials Project or the Crystallography Open Database and relaxing it with the learned potential PET-OMat"}, "ground_state": {"method": "r²SCAN+rVV10", "program": "our DFT code", "energy_above_hull_meV_per_atom": 42, "magnetic_order": "none"}, "notes_on_the_results": {"notes": ["The basins leave out 3% of the cell, where the density is under 0.001 electrons per bohr³.", "The remaining notes are on the crystal's structure and ground state.", "Another structure of this formula, one built by analogy with a form of Tl₃BiI₆, in space group P2_1/c, lies 34 meV per atom below the crystal."]}, "run_times": {"this_property": ["Our DFT code, r²SCAN+rVV10 single point with Bader charges (10 atoms, 108 k-points): 33 s on 16 vCPUs (Intel Xeon)."]}}